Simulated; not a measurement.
{"formula": "BaLa2Cr2O7", "space_group": "I4/mmm", "property": "altermagnetism and spin splitting", "method": {"name": "r²SCAN+U (U = 1 eV on Cr)", "program": "dft", "known_error": "Its classing of a given order agreed with a second analysis for all 137 antiferromagnets in our tests, so it is as sure as the calculated order and structure."}, "notes": ["The remaining notes are on the crystal's structure and ground state.", "In our tests on oxides, the gap in r²SCAN with a U missed measured ones by 0.5 eV on average, and was about as often too wide as too narrow.", "r²SCAN+U can choose the wrong magnetic order, or give one to a crystal that really has none."], "structure": {"cell": {"a": 3.937, "c": 20.3}, "sites": [["Ba", "2a", 0, 0, 0], ["La", "4e", 0, 0, 0.1809], ["Cr", "4e", 0, 0, 0.402], ["O", "2b", 0, 0, 0.5], ["O", "4e", 0, 0, 0.298], ["O", "8g", 0, 0.5, 0.1053]], "relaxed_in": "r²SCAN+U (U = 1 eV on Cr)", "starting_structure": "a guess, made by putting other elements into another crystal's structure, and relaxing or resizing it with learned potentials"}, "values": {"is_altermagnet": false, "largest_spin_moment_within_a_sphere_μB": 2.36}, "ground_state": {"method": "r²SCAN+U", "program": "dft", "energy_above_hull_meV_per_atom": 0, "magnetic_order": "antiferromagnetic"}, "notes_on_the_results": {"notes": ["In the calculated order, spins are opposed in all of the Cr–Cr pairs at 3.94 Å and in all at 3.98 Å. The real crystal's pattern can be another.", "It isn't an altermagnet, since a translation takes one spin's atoms to the other's, which makes the two spins' bands the same at every k-point. None of the orders that were searched is one."]}}